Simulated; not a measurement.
{"formula": "Pr3Si2S8Cl", "space_group": "C2/c", "property": "phonon spectrum", "method": {"name": "harmonic phonons by finite displacements in r²SCAN", "program": "Our DFT code for the forces and phonopy 4.13 for the interpolation, with our own scripts for the force constants and sums", "known_error": "In our tests of r²SCAN, 11 of 136 crystals with a measured structure had an imaginary mode, and in 7 crystals whose lowest mode was at 20i to 73i cm⁻¹, VASP's lay within 9 cm⁻¹ of it."}, "notes": ["The force constants are from frozen waves at 6 distinct wavevectors, on a superlattice that is at least 15 Å across.", "The LO–TO splitting is from Born charges and ε∞ found by perturbation theory in our DFT code with r²SCAN.", "The optical frequencies at Γ are without the shift of the longitudinal modes.", "The zone's boundary is listed only where a wave doubles the cell.", "The dispersion's lines are in the reciprocal axes of the conventional cell, and run from Γ up to the wave that doubles the primitive cell. A point with * is interpolated, which is least sure for the lowest branches, and can make a real mode imaginary. At ζ = 0 the longitudinal modes have their shift for that direction.", "A negative frequency is an imaginary one.", "Wavevectors q are in the reciprocal axes of the conventional cell.", "Our tests of these vibrations against measurement had no crystal with a partly filled 4f shell in the core.", "The remaining notes are on the crystal's structure and ground state.", "Pr is calculated as trivalent, with its 4f electrons held in the core, so their moment and levels are left out. Its PAW file is pslibrary's, regenerated with an added f projector that was set by agreement with VASP.", "The gap in r²SCAN is usually too narrow, but the 4f levels that are left out, above all Pr's and Tb's, can really lie inside a wide gap, and make the real one narrower still."], "caution": "Some of these results are doubtful; see the notes after them.", "structure": {"cell": {"a": 15.709, "b": 7.717, "c": 11.068, "beta": 96.81}, "sites": [["Pr", "4e", 0, 0.1164, 0.25], ["Pr", "8f", 0.1937, 0.3788, 0.6867], ["Si", "8f", 0.1604, 0.0319, 0.031], ["S", "8f", 0.0657, 0.1554, 0.5536], ["S", "8f", 0.1465, 0.249, 0.1425], ["S", "8f", 0.1482, 0.0897, 0.843], ["S", "8f", 0.2158, 0.4267, 0.4155], ["Cl", "4e", 0, 0.4945, 0.25]], "relaxed_in": "r²SCAN", "starting_structure": "a measured one from the Crystallography Open Database"}, "values": {"has_imaginary_modes": true, "most_imaginary_frequency_cm-1": -22, "most_imaginary_at": "q = (1, 0, 0)", "highest_frequency_cm-1": 576, "optical_frequencies_at_gamma_cm-1": [44, 51, 57, 58, 60, 62, 64, 76, 81, 83, 83, 87, 95, 103, 105, 109, 114, 116, 120, 122, 123, 126, 129, 138, 139, 139, 140, 145, 146, 147, 153, 159, 162, 167, 171, 172, 172, 180, 182, 186, 197, 202, 202, 204, 209, 213, 216, 219, 232, 247, 250, 252, 254, 262, 264, 273, 275, 281, 285, 285, 291, 291, 293, 304, 309, 409, 410, 411, 415, 518, 519, 528, 532, 533, 534, 541, 543, 545, 546, 547, 570], "highest_longitudinal_frequency_at_gamma_cm-1": 576, "frequencies_at_zone_boundary_cm-1": {"q = (1, 0, 0)": [-22, 26, 31, 44, 47, 67, 68, 69, 71, 72, 75, 83, 85, 87, 89, 95, 105, 108, 110, 111, 113, 118, 122, 127, 129, 132, 133, 135, 140, 141, 143, 146, 149, 154, 161, 164, 165, 169, 171, 178, 183, 191, 195, 195, 201, 201, 202, 206, 206, 213, 217, 230, 240, 242, 255, 260, 270, 270, 271, 272, 284, 287, 288, 292, 294, 302, 304, 313, 408, 411, 412, 414, 518, 520, 526, 533, 533, 542, 545, 545, 548, 550, 551, 562], "q = (1/2, 1/2, 1/2)": [-7, 42, 44, 50, 55, 56, 67, 67, 71, 75, 79, 80, 84, 86, 89, 92, 99, 100, 112, 115, 119, 121, 122, 123, 124, 132, 133, 136, 138, 139, 145, 148, 149, 151, 156, 159, 161, 165, 174, 180, 187, 188, 193, 197, 198, 205, 206, 212, 212, 215, 219, 224, 240, 242, 252, 258, 262, 267, 273, 277, 282, 287, 293, 295, 296, 301, 303, 307, 410, 411, 412, 413, 522, 525, 528, 530, 536, 537, 539, 539, 553, 553, 560, 562], "q = (1/2, 1/2, 0)": [3, 40, 44, 50, 56, 61, 65, 68, 75, 78, 79, 81, 84, 86, 90, 91, 97, 98, 110, 110, 115, 116, 118, 123, 129, 131, 132, 135, 136, 142, 144, 149, 152, 156, 156, 159, 164, 169, 176, 180, 185, 189, 193, 200, 201, 204, 206, 208, 212, 214, 225, 225, 238, 238, 251, 259, 264, 268, 273, 281, 283, 286, 289, 292, 296, 298, 302, 307, 409, 410, 413, 414, 521, 522, 531, 532, 533, 534, 543, 544, 552, 553, 556, 560], "q = (1, 0, 1/2)": [23, 23, 37, 37, 64, 64, 70, 70, 74, 74, 75, 75, 82, 82, 94, 94, 99, 99, 111, 111, 117, 117, 122, 122, 130, 130, 137, 137, 143, 143, 146, 146, 149, 149, 162, 162, 164, 164, 172, 172, 189, 189, 193, 193, 199, 199, 206, 206, 211, 211, 224, 224, 240, 240, 259, 259, 270, 270, 275, 275, 279, 279, 294, 294, 302, 302, 306, 306, 409, 409, 414, 414, 520, 520, 530, 530, 537, 537, 542, 542, 553, 553, 558, 558], "q = (0, 0, 1/2)": [28, 28, 40, 40, 52, 52, 56, 56, 73, 73, 76, 76, 85, 85, 92, 92, 94, 94, 110, 110, 119, 119, 123, 123, 133, 133, 136, 136, 143, 143, 147, 147, 152, 152, 157, 157, 165, 165, 172, 172, 181, 181, 196, 196, 206, 206, 211, 211, 216, 216, 226, 226, 246, 246, 256, 256, 264, 264, 274, 274, 286, 286, 288, 288, 299, 299, 305, 305, 409, 409, 414, 414, 519, 519, 530, 530, 537, 537, 540, 540, 546, 546, 573, 573]}, "dispersion_cm-1": {"(ζ, 0, 0)": {"ζ = 0": [0, 0, 0, 44, 51, 57, 58, 62, 64, 76, 76, 81, 83, 83, 87, 95, 103, 105, 109, 114, 116, 120, 122, 126, 129, 130, 138, 139, 139, 145, 146, 147, 147, 153, 159, 167, 171, 172, 172, 172, 180, 183, 186, 197, 201, 203, 204, 209, 213, 216, 219, 233, 247, 250, 252, 257, 263, 264, 275, 281, 285, 285, 291, 291, 293, 295, 304, 309, 409, 410, 411, 415, 519, 519, 528, 532, 533, 541, 543, 545, 546, 547, 552, 570], "ζ = 1/2*": [-11, 15, 40, 45, 48, 53, 56, 66, 67, 75, 78, 80, 86, 86, 88, 94, 104, 108, 110, 113, 113, 120, 124, 126, 127, 131, 135, 137, 139, 142, 145, 149, 151, 153, 155, 166, 168, 170, 172, 176, 183, 186, 188, 196, 202, 203, 205, 206, 213, 214, 216, 231, 243, 245, 257, 259, 262, 265, 276, 279, 286, 286, 288, 289, 294, 300, 305, 311, 408, 411, 411, 415, 518, 519, 527, 533, 533, 542, 544, 546, 547, 547, 552, 566], "ζ = 1": [-22, 26, 31, 44, 47, 67, 68, 69, 71, 72, 75, 83, 85, 87, 89, 95, 105, 108, 110, 111, 113, 118, 122, 127, 129, 132, 133, 135, 140, 141, 143, 146, 149, 154, 161, 164, 165, 169, 171, 178, 183, 191, 195, 195, 201, 201, 202, 206, 206, 213, 217, 230, 240, 242, 255, 260, 270, 270, 271, 272, 284, 287, 288, 292, 294, 302, 304, 313, 408, 411, 412, 414, 518, 520, 526, 533, 533, 542, 545, 545, 548, 550, 551, 562]}, "(0, ζ, 0)": {"ζ = 0": [0, 0, 0, 44, 51, 57, 58, 60, 64, 64, 76, 81, 83, 83, 87, 95, 104, 105, 109, 114, 116, 120, 122, 123, 126, 129, 138, 139, 140, 142, 145, 146, 153, 159, 162, 163, 167, 171, 172, 173, 182, 186, 193, 197, 202, 204, 205, 209, 214, 216, 219, 232, 247, 250, 254, 259, 262, 273, 274, 275, 281, 285, 285, 291, 291, 293, 304, 309, 409, 410, 411, 416, 519, 528, 528, 532, 533, 534, 543, 545, 547, 547, 555, 574], "ζ = 1/2*": [7, 38, 44, 53, 57, 65, 65, 69, 72, 76, 79, 80, 84, 87, 89, 92, 97, 101, 103, 108, 115, 117, 122, 125, 129, 129, 132, 133, 140, 142, 144, 148, 152, 154, 154, 162, 162, 173, 176, 180, 186, 187, 195, 197, 203, 204, 207, 207, 211, 215, 223, 226, 236, 239, 254, 255, 263, 268, 275, 280, 284, 285, 290, 294, 296, 298, 300, 307, 409, 410, 413, 414, 522, 522, 531, 532, 533, 534, 542, 546, 550, 555, 555, 560], "ζ = 1": [-22, 26, 31, 44, 47, 67, 68, 69, 71, 72, 75, 83, 85, 87, 89, 95, 105, 108, 110, 111, 113, 118, 122, 127, 129, 132, 133, 135, 140, 141, 143, 146, 149, 154, 161, 164, 165, 169, 171, 178, 183, 191, 195, 195, 201, 201, 202, 206, 206, 213, 217, 230, 240, 242, 255, 260, 270, 270, 271, 272, 284, 287, 288, 292, 294, 302, 304, 313, 408, 411, 412, 414, 518, 520, 526, 533, 533, 542, 545, 545, 548, 550, 551, 562]}, "(0, 0, ζ)": {"ζ = 0": [0, 0, 0, 44, 56, 57, 58, 60, 62, 64, 76, 81, 83, 83, 87, 95, 103, 105, 110, 114, 116, 120, 122, 123, 126, 137, 139, 139, 139, 145, 146, 147, 153, 157, 159, 162, 167, 171, 172, 172, 180, 183, 186, 197, 201, 204, 209, 213, 216, 219, 219, 232, 247, 250, 252, 256, 262, 264, 273, 275, 281, 285, 291, 291, 293, 299, 304, 309, 409, 410, 411, 415, 519, 519, 532, 533, 533, 535, 541, 543, 545, 547, 570, 576], "ζ = 1/4*": [12, 21, 34, 41, 52, 54, 57, 59, 61, 70, 77, 81, 82, 88, 88, 93, 100, 103, 109, 110, 117, 120, 122, 124, 127, 136, 138, 139, 141, 144, 145, 147, 151, 157, 157, 162, 164, 167, 171, 173, 180, 182, 190, 200, 203, 205, 208, 215, 217, 218, 220, 230, 246, 248, 254, 258, 262, 264, 273, 276, 283, 286, 287, 290, 298, 298, 303, 308, 409, 410, 412, 415, 519, 519, 530, 532, 536, 537, 539, 542, 545, 547, 571, 575], "ζ = 1/2": [28, 28, 40, 40, 52, 52, 56, 56, 73, 73, 76, 76, 85, 85, 92, 92, 94, 94, 110, 110, 119, 119, 123, 123, 133, 133, 136, 136, 143, 143, 147, 147, 152, 152, 157, 157, 165, 165, 172, 172, 181, 181, 196, 196, 206, 206, 211, 211, 216, 216, 226, 226, 246, 246, 256, 256, 264, 264, 274, 274, 286, 286, 288, 288, 299, 299, 305, 305, 409, 409, 414, 414, 519, 519, 530, 530, 537, 537, 540, 540, 546, 546, 573, 573]}}, "density_of_states": {"bin_width_cm-1": 40, "percent_of_modes": [3, 11, 12, 16, 11, 10, 9, 10, 0, 0, 5, 0, 1, 12, 1], "percent_imaginary": 0.1}, "mean_frequency_cm-1": null, "zero_point_energy_meV_per_atom": null, "vibrational_entropy_J_per_K_mol_atoms": null, "isochoric_heat_capacity_J_per_K_mol_atoms": null}, "ground_state": {"method": "r²SCAN", "program": "our DFT code", "energy_above_hull_meV_per_atom": 0, "magnetic_order_without_4f_moments": "none"}, "notes_on_the_results": {"notes": ["There are imaginary modes at 2 of the 6 wavevectors that were calculated. The lowest calculated mode is 22i cm⁻¹ at the zone-boundary point q = (1, 0, 0). It has 55% of its kinetic energy on Pr, 23% on S and 17% on Cl. Cl moves furthest. So the crystal would probably distort at 0 K, unless zero-point motion prevents it. Heat can make such a structure stable, which harmonic phonons can't show.", "The sums over the modes don't count as values, since they need every mode to be real. With every imaginary mode, which is 0.1% of all, taken as a real one of the same size, the sums over the zone give a mean frequency of 230 cm⁻¹, a zero-point energy of 42.9 meV per atom, and at 298 K an entropy of 30.1 and a heat capacity of 21.9 J/(K·mol of atoms). The lowest gap in the spectrum runs from 313 to 408 cm⁻¹."]}, "run_times": {"this_property": ["Our DFT code, r²SCAN single point, 194 runs: from 13 s (28 atoms, 32 k-points) to 72 s (56 atoms, 16 k-points) on 16 vCPUs, summing to 2.0 h.", "Our DFT code, r²SCAN DFPT permittivity and Born charges with their ground state (28 atoms, 18 k-points, 144-point k-mesh for the field's response in a reduced basis): 8.7 min on 16 vCPUs (Intel Xeon).", "phonopy, phonon spectrum and thermal properties from given force constants (28 atoms): 12 s on 4 vCPUs (AMD EPYC).", "phonopy, phonon density of states from given force constants (28 atoms): 6 s on 4 vCPUs (AMD EPYC).", "phonopy, phonon dispersion from given force constants (28 atoms): 2 s on 4 vCPUs (AMD EPYC).", "Together these used 34 vCPU-hours."]}}